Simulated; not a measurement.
{"fragment": "CH2CCHCCH", "formula": "C5H4", "face": "CoAl(110)", "about": "Part of a network of reactions for the thermal atomic layer deposition of CoAl on itself. The slab was cut from the crystal at rev-vdW-DF2's lattice (a = 2.839 Å), and is 6.2 Å thick, with its lowest 50% of atoms held and Al and Co outermost. It's the face that NiAl and RhAl have lowest in rev-vdW-DF2, and its surface energy is 5% above that of CoAl's own lowest, (210), at the middle of the film's range of chemical potentials. In rev-vdW-DF2's tests of this slab with Cl, CO and an adatom, a finer k-mesh than the energies' moved an energy of adsorption by up to 0.02 eV (0.8%), a wider cell (where the site was the same) by 0.006 eV (0.3%), and more held layers by 0.04 eV (1.9%), where the percentages are of those energies' mean size. The clean slab has no moment in rev-vdW-DF2, but r²SCAN+rVV10 has a magnetic state that is 41 meV an atom lower, which isn't used.", "method": "Plane-wave PAW DFT. rev-vdW-DF2 made the structures and vibrations, from starts that learned potentials proposed, and r²SCAN+rVV10, optB88-vdW and RPBE are single points on those structures. optB88-vdW is close kin to rev-vdW-DF2, so their agreement shows little, and RPBE has no dispersion, so it binds large fragments too weakly. A star marks what is adsorbed. Each fragment is alone in its cell on a clean face, where a film that grows is crowded and rough. Energies are electronic, with no zero-point energy unless they say so. The slab is Al32Co32, with its lowest 32 atoms held, in a cell of 0.91 nm² by 22.5 Å, with a dipole correction. Its k-mesh is 2×2 shifted for structures and 3×3 shifted for energies, which are extrapolated from a Gaussian smearing of 0.2 eV. Each energy had a search for lower electronic states. rev-vdW-DF2's also tested for a magnet, and the other methods have spin only where it found one. Free molecules and solids were relaxed in rev-vdW-DF2 too, in cells and meshes of their own, and each method has one cutoff for them and the slab. Atoms count as bonded within 1.22 times the sum of their covalent radii plus 0.1 Å, and hollows of different stacking aren't told apart. Wavenumbers are with the slab held still, so by the reduced mass the stretch of a bond to one of its atoms is too low, by up to about half where that atom is much the lighter.", "search": "The learned potential PET-MAD relaxed 112 starts, which were made by docking it at random sites. It then tried 96 changes to the lowest. Another learned potential relaxed 144 more starts. DFT relaxed 5 of the proposed structures.", "known_errors": ["Against 9 binding energies of H, O and small molecules on Ru, Rh and Ir, derived from measurements, the mean absolute error was 0.33 eV (29% of the mean size) in rev-vdW-DF2, 0.49 (43%) in r²SCAN+rVV10, 0.33 (29%) in optB88-vdW and 0.29 (25%) in RPBE. In rev-vdW-DF2, all of them were too strong. RPBE's error is mostly that of NH₃ and two alkanes, which it binds too weakly or not at all. In rev-vdW-DF2, 7 differences between them of over 0.2 eV (0.61 on average) were 25% off, and 100% had the right sign. So rev-vdW-DF2 missed our pass mark (0.2 eV and 25%, with differences under 50% off and 85% right in sign). Trends between faces are barely tested. No measured case had a halogen, a precursor or a large ligand, or was on Mo or a compound.", "A random 75 early fragments were searched again, about three times as hard and from another seed. In rev-vdW-DF2 that found a state over 0.1 eV lower (3% of a mean formation energy) in 6 of them, by at most 0.8 eV. The larger ones among them had had about 50 to 65 starts on PET-MAD, where later ones have 112."], "adsorption_energy_eV": {"reaction": "CH2CCHCCH(g) → CH2CCHCCH*", "rev-vdW-DF2": -4.42, "r²SCAN+rVV10": -5.05, "optB88-vdW": -4.16, "RPBE": -3.01, "range": "2.04 eV, 49% of their mean size (0.89 eV without RPBE)", "signs": "agree"}, "formation_energy_eV": {"reaction": "5 CH4(g) → CH2CCHCCH* + 8 H2(g)", "rev-vdW-DF2": 4.94, "r²SCAN+rVV10": 5.29, "optB88-vdW": 5.07, "RPBE": 6.64, "range": "1.70 eV, 31% of their mean size (0.35 eV without RPBE)", "signs": "agree"}, "desorption": {"about": "Whole, by detailed balance with an ideal gas, assuming that every collision sticks with no barrier, on 15 sites a nm². It may react sooner. The adsorbate's atoms vibrate harmonically on a rigid slab, with imaginary modes and those under 50 cm⁻¹ raised to that, which understates the entropy of what is loosely bound.", "°C": [200, 300, 400], "rev-vdW-DF2_zero_point_change_on_adsorbing_eV": 0.06, "free_energy_of_adsorption_at_10_Pa_eV": {"rev-vdW-DF2": [-2.89, -2.58, -2.26], "r²SCAN+rVV10": [-3.52, -3.2, -2.89], "optB88-vdW": [-2.63, -2.32, -2.0], "RPBE": [-1.48, -1.16, -0.85]}, "log10_rate_constant_per_s": {"rev-vdW-DF2": [-26.8, -18.7, -13.0], "r²SCAN+rVV10": [-33.5, -24.2, -17.7], "optB88-vdW": [-24.1, -16.4, -11.1], "RPBE": [-11.8, -6.3, -2.4], "range": [21.7, 17.9, 15.3], "range_without_RPBE": [9.4, 7.8, 6.6]}}, "in_rev-vdW-DF2": {"bonded": "C to 1 Al and 2 Co (×2); C to 1 Al; C to 1 Al and 1 Co; C to 1 Co", "bonds_to_the_slab_Å": {"C1–Co(s)": [2.01, 2.08], "C1–Al(s)": [2.13], "C3–Co(s)": [1.93, 2.24], "C3–Al(s)": [2.09], "C4–Al(s)": [2.47], "C6–Co(s)": [1.9], "C6–Al(s)": [2.34], "C7–Co(s)": [2.05]}, "own_bonds_Å": {"C1–H2": 1.1, "C1–C3": 1.37, "C3–C4": 1.45, "C4–H5": 1.1, "C4–C6": 1.38, "C6–C7": 1.42, "C7–H8": 1.1, "C7–H9": 1.1}, "bader_charge_e": -1.77, "bader_charges_e": {"C1": -0.66, "H2": 0.07, "C3": -0.63, "C4": -0.02, "H5": 0.06, "C6": -0.47, "C7": -0.17, "H8": 0.02, "H9": 0.03}, "work_function_eV": {"clean": 5.0, "with_it": 4.27}, "d_band_centre_of_the_bonded_atoms_when_clean_eV": -0.72, "largest_move_of_a_slab_atom_Å": 0.26, "wavenumbers_cm-1": "106 170 216 279 289 362 374 422 475 532 558 698 739 759 915 948 989 1010 1045 1209 1384 1451 1521 2952 2989 3020 3024", "poses_and_their_eV_above_it_on_the_structures_mesh": [["C to 1 Al and 2 Co (×2); C to 1 Al; C to 1 Al and 1 Co; C to 1 Co", 0.0], ["C to 1 Al and 2 Co (×3); C to 1 Al; C to 1 Co", 0.18], ["C to 1 Al and 2 Co (×2); C to 2 Al and 1 Co; C to 1 Co", 0.24], ["C to 1 Al and 2 Co (×3); C to 1 Al; C to 1 Al and 1 Co; H to 1 Co", 0.26]], "structure_Å": "C1 0.00 0.00 1.39; H2 -0.51 0.33 2.31; C3 0.90 -1.03 1.32; C4 1.69 -1.91 2.17; H5 1.81 -1.67 3.23; C6 2.36 -2.97 1.61; C7 3.30 -3.97 1.98; H8 4.27 -3.65 2.39; H9 2.93 -4.88 2.46; Al(s) -1.27 0.93 -0.04; Co(s) 1.22 0.72 -0.04; Co(s) -0.30 -1.36 -0.15; Al(s) 2.28 -1.48 -0.19; Co(s) 2.92 -3.77 -0.03"}, "run_times": ["a search for a fragment's poses with the learned potential PET-MAD (73 atoms): 413 s on 16 vCPUs (AMD EPYC).", "relaxations with a learned potential, and not DFT (73 atoms): 18 s on one shared H100.", "rev-vdW-DF2 relaxation of a slab, 6 runs (64 to 73 atoms): 17 to 133 s each on 16 vCPUs (AMD EPYC).", "rev-vdW-DF2 single point on a slab, with a search for lower electronic states, 3 runs (64 to 73 atoms): 11 to 482 s each on 16 vCPUs (AMD EPYC).", "r²SCAN+rVV10 single point on a slab, with a search for lower electronic states, 2 runs (64 to 73 atoms): 62 to 70 s each on 16 vCPUs (AMD EPYC).", "optB88-vdW single point on a slab, with a search for lower electronic states, 2 runs (64 to 73 atoms): 23 to 29 s each on 16 vCPUs (AMD EPYC).", "RPBE single point on a slab, with a search for lower electronic states, 2 runs (64 to 73 atoms): 15 to 24 s each on 16 vCPUs (AMD EPYC).", "rev-vdW-DF2 force constants of an adsorbate by finite differences in the DFT code, 2 runs (73 atoms): 199 to 326 s each on 16 vCPUs (AMD EPYC, Intel Xeon)."]}